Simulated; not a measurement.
{"formula": "BaInAlF6", "space_group": "P3m1", "property": "refractive index and optical absorption", "method": {"name": "r²SCAN by independent particles, moved to HSE06's gap, without excitons, local fields, phonons or spin–orbit coupling", "program": "dft", "known_error": "In our tests on 54 crystals with direct gaps over 1.2 eV, it missed the refractive index measured below the gap by 3% on average, while Abbe numbers were about a quarter too high, and absorption near the edge was often only half the measured."}, "notes": ["The onsets rest on HSE06's gap, which is too narrow in such halides, and leave out excitons, which lower a real edge and so take back part of that error. In our tests on five, that gap lay from 1.5 eV under the measured edge of absorption to 0.3 above it.", "The remaining notes are on the crystal's structure and ground state.", "The gap of a halide in r²SCAN is typically 25 to 35% too narrow, by our tests."], "structure": {"cell": {"a": 5.639, "c": 4.739}, "sites": [["Ba", "1a", 0, 0, 0], ["In", "1b", "1/3", "2/3", 0.4555], ["Al", "1c", "2/3", "1/3", 0.6624], ["F", "3d", 0.514, 0.486, 0.8815], ["F", "3d", 0.8236, 0.1764, 0.4579]], "relaxed_in": "r²SCAN", "starting_structure": "a calculated one from the Alexandria database"}, "values": {"refractive_index_at_long_wavelengths": 1.69, "electronic_permittivity": 2.87, "refractive_index_at_589_nm": 1.73, "refractive_index_at_589_nm_by_polarisation": {"across c": 1.74, "along c": 1.71}, "birefringence_at_long_wavelengths": 0.026, "birefringence_at_589_nm": 0.028, "abbe_number": 28, "onset_of_direct_absorption_at_1_per_μm_eV": 5.42, "onset_above_band_gap_eV": 0.32, "onset_of_direct_absorption_at_10_per_μm_eV": 5.45, "direct_absorption_at_589_nm_per_μm": 0, "efficiency_of_an_ideal_solar_cell_0.5_μm_thick_by_direct_absorption_percent": 0.0}, "ground_state": {"method": "r²SCAN", "program": "dft", "energy_above_hull_meV_per_atom": 50, "magnetic_order": "none"}, "notes_on_the_results": {"notes": ["Every transition is moved up by 0.64 eV, which makes the least direct gap 5.42 eV, as in HSE06. The band gap in HSE06 is 5.10 eV, and without phonons nothing is absorbed between the two.", "The transition across r²SCAN's least direct gap, at M, is allowed: its Kane energy 2|p|²/m is 4.10 eV, as a mean over polarisations (6.1 across c and 0.03 along c).", "The polarisations' onsets lie close together: their spread, from where one reaches 1 per μm to where all do, is 0.07 eV.", "Up to 12 eV, the mean ε₂, smoothed, has peaks of 6.5 at 5.7 eV and 2.1 at 9.6 eV."]}, "run_times": {"this_property": ["HSE06 single point with band energies (9 atoms, 48 k-points, bands at 1 k-point): 14 s on 16 vCPUs (AMD EPYC).", "r²SCAN single point with independent-particle optics, 2 runs (9 atoms, 150 k-points): 12 s (1 k-point for the optics, 23 empty bands) and 7.5 min (34 empty bands) on 4 vCPUs (AMD EPYC).", "Together these used 35 vCPU-minutes."]}}